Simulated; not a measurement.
{"formula": "BaAgNiF6", "space_group": "C2", "property": "surface energy and band edges", "of": {"face": "(1 1 -1)", "terminations": ["F, with F at 0.62 Å and Ni at 0.81 Å beneath it as cut", "F, with F at 0.09 Å and Ag at 0.63 Å beneath it as cut"]}, "method": {"name": "r²SCAN+U (U = 2.4 eV on Ni) on a slab", "program": "dft"}, "notes": ["The cut breaks 5.0 Ba–F (2.56 to 2.65 Å), 2.5 Ag–F (2.44 Å) and 2.5 Ni–F (2.04 Å) bonds per nm², for the two new faces together.", "The slab's two sides differ, so its energy and stress are their means, and any pair of numbers is in the order of the terminations.", "With a U, the d or f electrons at a face may have several states, and no other was sought.", "The slab is bare and stoichiometric. A learned potential (PET-OMat) chose its cut.", "The remaining notes are on the crystal's structure and ground state.", "r²SCAN+U can choose the wrong magnetic order, or give one to a crystal that really has none."], "caution": "Some of these results are doubtful; see the notes after them.", "structure": {"cell": {"a": 5.734, "b": 9.434, "c": 5.534, "beta": 91.91}, "sites": [["Ag", "2a", 0, 0, 0], ["Ba", "2b", 0, 0.3292, 0.5], ["Ni", "2a", 0, 0.6629, 0], ["F", "4c", 0.1307, 0.8257, 0.2051], ["F", "4c", 0.1453, 0.5272, 0.2281], ["F", "4c", 0.1995, 0.1581, 0.1872]], "relaxed_in": "r²SCAN+U (U = 2.4 eV on Ni)", "starting_structure": "a calculated one from the Alexandria database", "slab": {"atoms": 90, "thickness_A": 18.6, "surface_cell": {"a": 7.84, "b": 10.94, "gamma": 110.2}}}, "values": {"mean_surface_energy_J_per_m2": null, "ionisation_energy_eV": null, "electron_affinity_eV": null}, "ground_state": {"method": "r²SCAN+U", "program": "dft", "energy_above_hull_meV_per_atom": 63, "magnetic_order": "antiferromagnetic", "kind_of_order_is_decided_in_this_method": false}, "notes_on_the_results": {"notes": ["As cut, the slab has an electric field inside, from a polar cut or from charge that passes between its sides, and it wasn't relaxed. Another termination of this face needn't have one. Such a field tilts a slab's levels, and makes its energy depend on its thickness. So its figures are unreliable, and none is given as a value.", "The remaining notes are on the crystal's structure and ground state.", "The magnetic order is undecided, since the lowest states are too close to rank with confidence.", "The crystal has moments on Ag, which has no U, and in our tests on such compounds the gap in r²SCAN+U was typically a third of HSE06's."], "on_the_method": {"known_error": "None applies, since it gives no value."}}, "run_times": {"this_property": ["The learned potential PET-OMat, first guess at the structure, which DFT may not use (18 atoms): 15 s on 4 vCPUs (AMD EPYC).", "The learned potential PET-OMat, screening and relaxations of candidate slabs, 7 runs: from 72 s (at most 96 atoms, 1 face) to 4.8 min (at most 96 atoms, 13 faces) on 16 vCPUs, summing to 16 min.", "r²SCAN+U single point, 27 runs (spin-polarised): from 35 s (18 atoms, 120 k-points) to 24 min (90 atoms, 40 k-points, cell with vacuum) on 16 vCPUs (AMD EPYC), summing to 2.5 h.", "r²SCAN+U relaxation in a fixed cell, 7 runs (spin-polarised, cell with vacuum): from 2.1 min (36 atoms, 16 k-points, 6 steps) to 14 min (108 atoms, 28 k-points, 5 steps) on 16 vCPUs (AMD EPYC), summing to 39 min.", "r²SCAN+U single point with band energies, 3 runs (spin-polarised): from 26 s (18 atoms, 64 k-points, bands at 1 k-point) to 16 min (108 atoms, 50 k-points, bands at 22 k-points, cell with vacuum) on 16 vCPUs (AMD EPYC), summing to 25 min.", "r²SCAN+U single point with band energies (18 atoms, 24 k-points, bands at 1 k-point, spin-polarised): 33 s on 4 vCPUs (AMD EPYC).", "HSE06 single point with band energies (18 atoms, 24 k-points, bands at 2 k-points, spin-polarised): 64 s on 16 vCPUs (AMD EPYC).", "HSE06 single point, 2 runs (spin-polarised, cell with vacuum): 5.1 min (36 atoms, 16 k-points) and 25 min (72 atoms, 8 k-points) on 16 vCPUs (AMD EPYC).", "Together these used 69 vCPU-hours.", "These runs were for 8 cuts of its faces together."]}}